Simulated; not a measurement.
{"formula": "BaZrS3", "space_group": "Pnma", "property": "the band gap as a Kohn–Sham gap plus an explicit derivative discontinuity", "method": {"name": "the GLLB-SC potential, starting from the crystal as relaxed in r²SCAN+rVV10", "program": "GPAW 26.7.0", "run_in": "GLLB-SC", "in_general": "Kuisma and colleagues' potential (2010) models exact exchange, and jumps when an electron is added. It runs self-consistently on the ground state's structure, in any antiferromagnetic order, without spin–orbit coupling. Against measured gaps (Tran and Blaha's list, 2017), at measured cells, ours err by 0.35 eV without bias for 29 common s–p semiconductors. They average 0.8 eV too high for 19 wide-gap insulators, and 0.9 too low for four copper(I) compounds. GPAW gives the levels and the discontinuity, and our own scripts find the band edges. Any check in JDFTx uses pseudopotentials from an atomic solver of our own, since it can't read GPAW's files."}, "structure": {"cell": {"a": 7.098, "b": 9.993, "c": 7.011}, "sites": [["Ba", "4c", 0.0467, 0.25, 0.4902], ["Zr", "4a", 0, 0, 0], ["S", "4c", 0.4951, 0.25, 0.5633], ["S", "8d", 0.2105, 0.533, 0.7105]], "relaxed_in": "r²SCAN+rVV10", "starting_structure": "a calculated one from the Materials Project"}, "values": {"band_gap_in_GLLB-SC_in_eV": 2.27, "excess_of_the_least_direct_gap_over_the_band_gap_in_GLLB-SC_in_eV": 0}, "notes_on_the_results": {"notes": ["Band gap in GLLB-SC, by GPAW, on the structure that r²SCAN+rVV10 gave: 2.27 eV, direct, at Γ.", "The Kohn–Sham levels lie 1.63 eV apart, and the derivative discontinuity raises the empty ones by 0.64 eV.", "Band gap in r²SCAN+rVV10 itself, by our DFT code in the ground state: 1.33 eV, direct, at Γ."]}, "run_times": {"this_calculation": ["GPAW, GLLB-SC ground state and band-edge search (20 atoms, 24 k-points): 16 min on 16 vCPUs (Intel Xeon)."]}}